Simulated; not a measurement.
{"formula": "Cu3MnS4", "space_group": "Pmn2_1", "property": "magnetic ground state among collinear orders", "method": {"name": "r²SCAN", "program": "dft", "known_error": "On metals of V to Ni other than oxides and halides in our tests, it told rightly whether a magnet has a net moment or is an antiferromagnet in 82 of 96, made strong magnets' net moments 14% too large on average, and gave moments to 13 of 22 that have no magnetic order. Its competing phases and elements may have used any of our builds. Put on one zero, their energies agreed within 0.13 meV per atom in nine of ten, but about one magnetic run in fifty ended in another state."}, "notes": ["The moments are spins alone, and a site's is that within a sphere whose radius is about 0.4 of its atom's shortest bond.", "A label such as Cu1 counts that element's sites, in the structure's order.", "The polarisation is averaged over about 0.1 eV.", "Moments that are too large can reverse the polarisation's sign, as they do in iron.", "In our tests r²SCAN made most magnetic metals' net moments too large, a few by over half. A weak moment can be several times too large, and even a large one may not be real.", "Without a U, r²SCAN can turn an insulating sulfide or selenide with moments into a metal, as r²SCAN did GaV₄S₈ in our tests, though most such metals had no gap in HSE06 either."], "caution": "Some of these results are doubtful; see the notes after them.", "values": {"magnetic_order": "ferromagnetic", "kind_of_order_is_decided_in_this_method": true, "net_moment_μB_per_formula_unit": 2.02, "magnetisation_T": 0.16, "site_moments_μB": {"Cu1": -0.22, "Cu2": -0.22, "Mn": 3.04, "S1": -0.12, "S2": -0.16, "S3": -0.12}, "spin_polarisation_at_fermi_level_percent": 92, "list_of_orders": [{"order": "parallel spins", "energy_meV_per_magnetic_atom": 0}, {"order": "spins opposed in 1/4 of the Mn–Mn pairs at 5.30 Å, none at 6.39 Å and half at 7.42 Å", "energy_meV_per_magnetic_atom": 40}, {"order": "spins opposed in half of the Mn–Mn pairs at 5.30 Å, none at 6.39 Å and none at 7.42 Å", "energy_meV_per_magnetic_atom": 55}, {"order": "spins opposed in half of the Mn–Mn pairs at 5.30 Å, none at 6.39 Å and all at 7.42 Å", "energy_meV_per_magnetic_atom": 68}, {"order": "spins opposed in all of the Mn–Mn pairs at 5.30 Å, all at 6.39 Å and none at 7.42 Å", "energy_meV_per_magnetic_atom": 87}]}, "structure": {"cell": {"a": 7.421, "b": 6.386, "c": 6.211}, "sites": [["Cu", "2a", 0, 0.1729, 0], ["Cu", "4b", 0.2426, 0.3354, 0.5001], ["Mn", "2a", 0, 0.8304, 0.7329], ["S", "2a", 0, 0.168, 0.635], ["S", "2a", 0, 0.8319, 0.0933], ["S", "4b", 0.2537, 0.664, 0.6358]], "relaxed_in": "r²SCAN", "starting_structure": "a calculated one from the Alexandria database"}, "ground_state": {"method": "r²SCAN", "program": "dft", "energy_above_hull_meV_per_atom": 41}, "notes_on_the_results": {"notes": ["By their coarse meshes of k-points, the list's energies can be several meV off.", "Another structure of this formula, one built by analogy in space group I-42m, lies 26 meV per atom below the crystal.", "This is the lowest state found from 11 collinear starts. The list's distances and energies, per Mn, are from rougher runs with fewer k-points, on the structure relaxed from parallel spins. With the two compared states relaxed and with the full k-points, the best other state of short period (spins opposed in half of the pairs at 5.30 Å, none at 6.39 Å and none at 7.42 Å) lies 53 meV per Mn higher. An order that turns over less often, as with two layers up and two down, or unevenly, as with one spin in four, lies closer to parallel spins, at +40 meV per Mn in the rougher runs, but isn't counted as the best other state. The list leaves out further states, from +69 up.", "It isn't a half-metal: the minority spin has a gap of 1.37 eV, but the Fermi level lies 0.12 eV below it."]}}